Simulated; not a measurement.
{"material": "amorphous Ga₀.₆Ba₀.₄O₁.₃ on GaN", "family": "amorphous insulators on GaN and silicon carbide", "design": {"channel": "GaN", "host": "Ga", "guest": "Ba", "share": 0.4, "nitrogen": 0}, "what": "one periodic stack of amorphous Ga₀.₆Ba₀.₄O₁.₃ and GaN(0001), with two interfaces", "formula": "Ba20Ga150H18N120O74", "method": "Quenched from the melt with the learned potential PET-MAD, and partly relaxed in r²SCAN with the channel's inner planes held. The barriers use this stack's line-up, HSE06 edges for the channel, and dielectric-dependent PBE0 edges for the vibrating glass. The channel is two mirrored halves, whose backs are capped with hydrogen and face each other across a gap.", "check_against_measurements": {"summary": "Barriers for holes were compared with 18 photoemission values from three groups, mostly of simple oxides on GaN. A change of insulator within one group's values was 0.63 eV off, against 1.03 eV for predicting no change, but among the metal oxides alone it was hardly better than predicting no change. Barriers for electrons failed the same check (1.6 eV off, no better than no change), and oxynitrides, the interface's own dipole and the other properties are unchecked.", "properties": {"barrier for holes": {"bar": "missed, with an error in a change of 0.63 eV, where 0.5 was allowed and predicting no change gives 1.03", "least_change_taken_as_resolved": "0.65 eV"}}, "failed": {"barrier for electrons": "an error in a change of 1.63 eV, against a bar of 0.50 and 1.60 for predicting no change"}}, "known_limit": "Against 12 measured cases on GaN and SiC, ten of this method's conduction edges were within about 0.8 eV, as often high as low. MgO's was about 3 eV too low, and that of an oxide of Al and Ti 1.5 eV too high. So a change in the barrier for electrons between insulators was no better than predicting none.", "caveats": ["By our own rule, a cell is partly crystallised if its cations' strongest Bragg peak is over half a perfect crystal's. Glassy ones have 0.15 to 0.4 of it, and some lie between.", "The hybrid's gaps of these glasses can miss those of real films by about 2 eV either way. Silica's is 9.9 eV against a measured 8.9 (Afanas'ev and Stesmans, 2000), and MgO's barriers on GaN are 2.3 eV for holes and 0.1 for electrons, against a measured 1.2 and 2.8 (Supardan and colleagues, 2019)."], "against_photoemission": "This very pair wasn't compared. In the check's Ga₂O₃ on GaN, the insulator's conduction edge over the channel's valence edge is 0.38 eV below one group's measured value, and the barrier for holes is within 0.1 eV of one group's measured value. This design may miss by another amount.", "quench_ps": 13.8, "partly_crystallised": false, "strongest_bragg_peak_of_the_cations": 0.154, "barriers_ev": {"electrons": 0.889, "holes": 1.136}, "r2scan_gap_at_one_k_point_ev": 2.291, "largest_force_left_ev_angstrom": 0.096, "structure_from_learned_potential": {"lattice_angstrom": [[9.567, 5.524, 0.0], [-9.567, 5.524, 0.0], [0.0, 0.0, 50.24]], "sites_fractional": [["Ga", 0.0003, 0.5033, 0.5588], ["Ga", 0.1636, 0.833, 0.5591], ["Ga", 0.9998, 0.0025, 0.5555], ["Ga", 0.1744, 0.3329, 0.5605], ["Ga", 0.3323, 0.6696, 0.5613], ["Ga", 0.3352, 0.1661, 0.5578], ["Ga", 0.504, 0.5058, 0.559], ["Ga", 0.6675, 0.8417, 0.5584], ["Ga", 0.5043, 0.0019, 0.5483], ["Ga", 0.6665, 0.3357, 0.5614], ["Ga", 0.8354, 0.6716, 0.5606], ["Ga", 0.8377, 0.1729, 0.5568], ["N", 0.1659, 0.6683, 0.5462], ["N", 0.3331, 0.9979, 0.5455], ["N", 0.1707, 0.1686, 0.5449], ["N", 0.3356, 0.5047, 0.5467], ["N", 0.4979, 0.8314, 0.5445], ["N", 0.503, 0.3357, 0.5462], ["N", 0.6703, 0.674, 0.5469], ["N", 0.8324, 0.0051, 0.5441], ["N", 0.6698, 0.1723, 0.5449], ["N", 0.8316, 0.5013, 0.5467], ["N", 0.0004, 0.8343, 0.5452], ["N", 0.0083, 0.3394, 0.5467], ["Ga", 0.1669, 0.6667, 0.5075], ["Ga", 0.3299, 0.9994, 0.5058], ["Ga", 0.1672, 0.1679, 0.5066], ["Ga", 0.3334, 0.5005, 0.5078], ["Ga", 0.4993, 0.8293, 0.5057], ["Ga", 0.5012, 0.3342, 0.5074], ["Ga", 0.6677, 0.6673, 0.5076], ["Ga", 0.8327, 0.0003, 0.5061], ["Ga", 0.6701, 0.1709, 0.5056], ["Ga", 0.833, 0.5005, 0.5077], ["Ga", 0.9994, 0.8324, 0.5068], ["Ga", 0.0028, 0.3352, 0.5073], ["N", 0.0, 0.5, 0.494], ["N", 0.1667, 0.8333, 0.494], ["N", 0.0, 0.0, 0.494], ["N", 0.1667, 0.3333, 0.494], ["N", 0.3333, 0.6667, 0.494], ["N", 0.3333, 0.1667, 0.494], ["N", 0.5, 0.5, 0.494], ["N", 0.6667, 0.8333, 0.494], ["N", 0.5, 0.0, 0.494], ["N", 0.6667, 0.3333, 0.494], ["N", 0.8333, 0.6667, 0.494], ["N", 0.8333, 0.1667, 0.494], ["Ga", 0.0, 0.5, 0.4551], ["Ga", 0.1667, 0.8333, 0.4551], ["Ga", 0.0, 0.0, 0.4551], ["Ga", 0.1667, 0.3333, 0.4551], ["Ga", 0.3333, 0.6667, 0.4551], ["Ga", 0.3333, 0.1667, 0.4551], ["Ga", 0.5, 0.5, 0.4551], ["Ga", 0.6667, 0.8333, 0.4551], ["Ga", 0.5, 0.0, 0.4551], ["Ga", 0.6667, 0.3333, 0.4551], ["Ga", 0.8333, 0.6667, 0.4551], ["Ga", 0.8333, 0.1667, 0.4551], ["N", 0.1667, 0.6667, 0.4423], ["N", 0.3333, 1.0, 0.4423], ["N", 0.1667, 0.1667, 0.4423], ["N", 0.3333, 0.5, 0.4423], ["N", 0.5, 0.8333, 0.4423], ["N", 0.5, 0.3333, 0.4423], ["N", 0.6667, 0.6667, 0.4423], ["N", 0.8333, 1.0, 0.4423], ["N", 0.6667, 0.1667, 0.4423], ["N", 0.8333, 0.5, 0.4423], ["N", 0.0, 0.8333, 0.4423], ["N", 1.0, 0.3333, 0.4423], ["Ga", 0.1667, 0.6667, 0.4034], ["Ga", 0.3333, 1.0, 0.4034], ["Ga", 0.1667, 0.1667, 0.4034], ["Ga", 0.3333, 0.5, 0.4034], ["Ga", 0.5, 0.8333, 0.4034], ["Ga", 0.5, 0.3333, 0.4034], ["Ga", 0.6667, 0.6667, 0.4034], ["Ga", 0.8333, 1.0, 0.4034], ["Ga", 0.6667, 0.1667, 0.4034], ["Ga", 0.8333, 0.5, 0.4034], ["Ga", 0.0, 0.8333, 0.4034], ["Ga", 1.0, 0.3333, 0.4034], ["N", 0.0, 0.5, 0.3906], ["N", 0.1667, 0.8333, 0.3906], ["N", 0.0, 0.0, 0.3906], ["N", 0.1667, 0.3333, 0.3906], ["N", 0.3333, 0.6667, 0.3906], ["N", 0.3333, 0.1667, 0.3906], ["N", 0.5, 0.5, 0.3906], ["N", 0.6667, 0.8333, 0.3906], ["N", 0.5, 0.0, 0.3906], ["N", 0.6667, 0.3333, 0.3906], ["N", 0.8333, 0.6667, 0.3906], ["N", 0.8333, 0.1667, 0.3906], ["Ga", 0.0, 0.5, 0.3517], ["Ga", 0.1667, 0.8333, 0.3517], ["Ga", 0.0, 0.0, 0.3517], ["Ga", 0.1667, 0.3333, 0.3517], ["Ga", 0.3333, 0.6667, 0.3517], ["Ga", 0.3333, 0.1667, 0.3517], ["Ga", 0.5, 0.5, 0.3517], ["Ga", 0.6667, 0.8333, 0.3517], ["Ga", 0.5, 0.0, 0.3517], ["Ga", 0.6667, 0.3333, 0.3517], ["Ga", 0.8333, 0.6667, 0.3517], ["Ga", 0.8333, 0.1667, 0.3517], ["N", 0.1667, 0.6667, 0.339], ["N", 0.3333, 1.0, 0.339], ["N", 0.1667, 0.1667, 0.339], ["N", 0.3333, 0.5, 0.339], ["N", 0.5, 0.8333, 0.339], ["N", 0.5, 0.3333, 0.339], ["N", 0.6667, 0.6667, 0.339], ["N", 0.8333, 1.0, 0.339], ["N", 0.6667, 0.1667, 0.339], ["N", 0.8333, 0.5, 0.339], ["N", 0.0, 0.8333, 0.339], ["N", 1.0, 0.3333, 0.339], ["H", 0.3333, 1.0, 0.3186], ["H", 0.1667, 0.1667, 0.3186], ["H", 0.3333, 0.5, 0.3186], ["H", 0.5, 0.8333, 0.3186], ["H", 0.6667, 0.6667, 0.3186], ["H", 0.6667, 0.1667, 0.3186], ["H", 0.8333, 0.5, 0.3186], ["H", 0.0, 0.8333, 0.3186], ["H", 1.0, 0.3333, 0.3186], ["Ga", 0.0022, 0.4996, 0.0007], ["Ga", 0.1689, 0.8324, 0.9997], ["Ga", 0.0021, 0.9998, 0.0007], ["Ga", 0.1639, 0.3298, 0.0027], ["Ga", 0.349, 0.6545, 0.9993], ["Ga", 0.3342, 0.1669, 0.9998], ["Ga", 0.4942, 0.5124, 0.0009], ["Ga", 0.6713, 0.8364, 0.0003], ["Ga", 0.4988, 0.9952, 0.9976], ["Ga", 0.6631, 0.3347, 0.9981], ["Ga", 0.8349, 0.6649, 0.0003], ["Ga", 0.8352, 0.1704, 0.9995], ["N", 0.1767, 0.6662, 0.0101], ["N", 0.3351, 0.9992, 0.0124], ["N", 0.167, 0.1631, 0.0132], ["N", 0.3253, 0.4904, 0.0167], ["N", 0.5013, 0.8318, 0.0122], ["N", 0.4989, 0.3406, 0.0114], ["N", 0.6711, 0.669, 0.0126], ["N", 0.8381, 0.0055, 0.0131], ["N", 0.6643, 0.1658, 0.0108], ["N", 0.8339, 0.4987, 0.0127], ["N", 0.0016, 0.8315, 0.0127], ["N", 0.9972, 0.3327, 0.0138], ["Ga", 0.1689, 0.6667, 0.0507], ["Ga", 0.3341, 1.0, 0.0512], ["Ga", 0.1671, 0.1661, 0.0519], ["Ga", 0.3326, 0.4993, 0.0536], ["Ga", 0.4998, 0.8335, 0.0512], ["Ga", 0.4999, 0.3346, 0.0509], ["Ga", 0.6675, 0.6671, 0.0517], ["Ga", 0.8342, 0.0012, 0.0517], ["Ga", 0.6662, 0.1664, 0.0506], ["Ga", 0.833, 0.4994, 0.0515], ["Ga", 0.0003, 0.8331, 0.0517], ["Ga", 0.9993, 0.333, 0.0521], ["N", 0.0, 0.5, 0.0644], ["N", 0.1667, 0.8333, 0.0644], ["N", 0.0, 0.0, 0.0644], ["N", 0.1667, 0.3333, 0.0644], ["N", 0.3333, 0.6667, 0.0644], ["N", 0.3333, 0.1667, 0.0644], ["N", 0.5, 0.5, 0.0644], ["N", 0.6667, 0.8333, 0.0644], ["N", 0.5, 0.0, 0.0644], ["N", 0.6667, 0.3333, 0.0644], ["N", 0.8333, 0.6667, 0.0644], ["N", 0.8333, 0.1667, 0.0644], ["Ga", 0.0, 0.5, 0.1034], ["Ga", 0.1667, 0.8333, 0.1034], ["Ga", 0.0, 0.0, 0.1034], ["Ga", 0.1667, 0.3333, 0.1034], ["Ga", 0.3333, 0.6667, 0.1034], ["Ga", 0.3333, 0.1667, 0.1034], ["Ga", 0.5, 0.5, 0.1034], ["Ga", 0.6667, 0.8333, 0.1034], ["Ga", 0.5, 0.0, 0.1034], ["Ga", 0.6667, 0.3333, 0.1034], ["Ga", 0.8333, 0.6667, 0.1034], ["Ga", 0.8333, 0.1667, 0.1034], ["N", 0.1667, 0.6667, 0.1161], ["N", 0.3333, 1.0, 0.1161], ["N", 0.1667, 0.1667, 0.1161], ["N", 0.3333, 0.5, 0.1161], ["N", 0.5, 0.8333, 0.1161], ["N", 0.5, 0.3333, 0.1161], ["N", 0.6667, 0.6667, 0.1161], ["N", 0.8333, 1.0, 0.1161], ["N", 0.6667, 0.1667, 0.1161], ["N", 0.8333, 0.5, 0.1161], ["N", 0.0, 0.8333, 0.1161], ["N", 1.0, 0.3333, 0.1161], ["Ga", 0.1667, 0.6667, 0.1551], ["Ga", 0.3333, 1.0, 0.1551], ["Ga", 0.1667, 0.1667, 0.1551], ["Ga", 0.3333, 0.5, 0.1551], ["Ga", 0.5, 0.8333, 0.1551], ["Ga", 0.5, 0.3333, 0.1551], ["Ga", 0.6667, 0.6667, 0.1551], ["Ga", 0.8333, 1.0, 0.1551], ["Ga", 0.6667, 0.1667, 0.1551], ["Ga", 0.8333, 0.5, 0.1551], ["Ga", 0.0, 0.8333, 0.1551], ["Ga", 1.0, 0.3333, 0.1551], ["N", 0.0, 0.5, 0.1678], ["N", 0.1667, 0.8333, 0.1678], ["N", 0.0, 0.0, 0.1678], ["N", 0.1667, 0.3333, 0.1678], ["N", 0.3333, 0.6667, 0.1678], ["N", 0.3333, 0.1667, 0.1678], ["N", 0.5, 0.5, 0.1678], ["N", 0.6667, 0.8333, 0.1678], ["N", 0.5, 0.0, 0.1678], ["N", 0.6667, 0.3333, 0.1678], ["N", 0.8333, 0.6667, 0.1678], ["N", 0.8333, 0.1667, 0.1678], ["Ga", 0.0, 0.5, 0.2068], ["Ga", 0.1667, 0.8333, 0.2068], ["Ga", 0.0, 0.0, 0.2068], ["Ga", 0.1667, 0.3333, 0.2068], ["Ga", 0.3333, 0.6667, 0.2068], ["Ga", 0.3333, 0.1667, 0.2068], ["Ga", 0.5, 0.5, 0.2068], ["Ga", 0.6667, 0.8333, 0.2068], ["Ga", 0.5, 0.0, 0.2068], ["Ga", 0.6667, 0.3333, 0.2068], ["Ga", 0.8333, 0.6667, 0.2068], ["Ga", 0.8333, 0.1667, 0.2068], ["N", 0.1667, 0.6667, 0.2195], ["N", 0.3333, 1.0, 0.2195], ["N", 0.1667, 0.1667, 0.2195], ["N", 0.3333, 0.5, 0.2195], ["N", 0.5, 0.8333, 0.2195], ["N", 0.5, 0.3333, 0.2195], ["N", 0.6667, 0.6667, 0.2195], ["N", 0.8333, 1.0, 0.2195], ["N", 0.6667, 0.1667, 0.2195], ["N", 0.8333, 0.5, 0.2195], ["N", 0.0, 0.8333, 0.2195], ["N", 1.0, 0.3333, 0.2195], ["H", 0.3333, 1.0, 0.2398], ["H", 0.1667, 0.1667, 0.2398], ["H", 0.3333, 0.5, 0.2398], ["H", 0.5, 0.8333, 0.2398], ["H", 0.6667, 0.6667, 0.2398], ["H", 0.6667, 0.1667, 0.2398], ["H", 0.8333, 0.5, 0.2398], ["H", 0.0, 0.8333, 0.2398], ["H", 1.0, 0.3333, 0.2398], ["O", 0.9468, 0.3196, 0.8229], ["O", 0.3898, 0.6296, 0.7142], ["Ga", 0.0298, 0.3541, 0.9484], ["O", 0.0068, 0.6677, 0.8263], ["O", 0.0599, 0.4284, 0.7368], ["Ga", 0.3869, 0.5191, 0.6844], ["Ba", 0.97, 0.4965, 0.7806], ["O", 0.9112, 0.9491, 0.8631], ["O", 0.5782, 0.2069, 0.6661], ["O", 0.3018, 0.3909, 0.7521], ["Ga", 0.5465, 0.3195, 0.8557], ["O", 0.17, 0.9864, 0.813], ["O", 0.8324, 0.4542, 0.9141], ["O", 0.5041, 0.9245, 0.8861], ["Ga", 0.8332, 0.3337, 0.6123], ["Ga", 0.9959, 0.8341, 0.9474], ["Ba", 0.9612, 0.0796, 0.822], ["Ba", 0.1224, 0.0327, 0.6282], ["O", 0.4736, 0.9781, 0.961], ["O", 0.1567, 0.8381, 0.5961], ["O", 0.2067, 0.3238, 0.5968], ["O", 0.6948, 0.8723, 0.9652], ["O", 0.6647, 0.5959, 0.7636], ["O", 0.3351, 0.1581, 0.9634], ["O", 0.3747, 0.3004, 0.6432], ["O", 0.7107, 0.3013, 0.7931], ["Ba", 0.1892, 0.4957, 0.6295], ["O", 0.3014, 0.9714, 0.6585], ["Ga", 0.2091, 0.537, 0.8976], ["O", 0.1964, 0.5703, 0.8134], ["Ga", 0.3857, 0.7568, 0.6889], ["O", 0.4395, 0.0471, 0.7816], ["Ga", 0.8359, 0.0232, 0.606], ["O", 0.19, 0.8273, 0.868], ["Ba", 0.9774, 0.4787, 0.6898], ["O", 0.511, 0.4971, 0.5954], ["Ga", 0.3522, 0.0201, 0.8143], ["O", 0.5674, 0.4931, 0.8459], ["O", 0.7154, 0.0648, 0.7592], ["Ga", 0.0212, 0.8132, 0.8063], ["O", 0.1389, 0.5442, 0.8637], ["Ba", 0.8875, 0.6124, 0.8763], ["O", 0.68, 0.073, 0.8195], ["Ga", 0.1758, 0.7042, 0.8412], ["Ba", 0.7753, 0.0987, 0.6722], ["Ba", 0.3583, 0.3663, 0.9371], ["O", 0.5077, 0.7201, 0.8003], ["Ga", 0.1436, 0.8185, 0.6722], ["O", 0.7026, 0.5157, 0.6549], ["O", 0.978, 0.0082, 0.5908], ["O", 0.3858, 0.1143, 0.7148], ["Ga", 0.2503, 0.5171, 0.7413], ["O", 0.1989, 0.3071, 0.8354], ["O", 0.6632, 0.8851, 0.5936], ["Ga", 0.8395, 0.7428, 0.7667], ["Ga", 0.1246, 0.4178, 0.8371], ["O", 0.6714, 0.3042, 0.5972], ["O", 0.8472, 0.1875, 0.5939], ["O", 0.2038, 0.4004, 0.6784], ["O", 0.8529, 0.9854, 0.6401], ["Ba", 0.2177, 0.1935, 0.6952], ["O", 0.9733, 0.8414, 0.9119], ["O", 0.7415, 0.7533, 0.6897], ["O", 0.6777, 0.6986, 0.8903], ["Ga", 0.5268, 0.527, 0.8802], ["Ba", 0.6423, 0.1927, 0.9116], ["Ga", 0.5441, 0.3479, 0.6586], ["Ba", 0.968, 0.1628, 0.7491], ["Ga", 0.0035, 0.6778, 0.6106], ["O", 0.1644, 0.3403, 0.9668], ["O", 0.2552, 0.701, 0.9141], ["O", 0.2945, 0.6883, 0.7606], ["O", 0.8512, 0.6805, 0.5971], ["O", 0.8614, 0.6648, 0.9628], ["O", 0.7153, 0.3238, 0.8574], ["Ga", 0.3453, 0.7166, 0.796], ["Ga", 0.3215, 0.863, 0.8943], ["O", 0.3335, 0.8403, 0.8209], ["O", 0.6665, 0.3558, 0.962], ["O", 0.429, 0.6714, 0.6613], ["O", 0.871, 0.8382, 0.7994], ["O", 0.9896, 0.9862, 0.9629], ["Ga", 0.4415, 0.0612, 0.6852], ["Ba", 0.5951, 0.7923, 0.7494], ["O", 0.3304, 0.0157, 0.913], ["O", 0.5019, 0.4429, 0.6913], ["O", 0.5118, 0.9413, 0.6919], ["O", 0.9482, 0.0763, 0.7023], ["Ba", 0.4198, 0.9437, 0.6143], ["O", 0.7983, 0.9894, 0.9148], ["Ga", 0.3742, 0.328, 0.6068], ["O", 0.2092, 0.7315, 0.6948], ["Ba", 0.2407, 0.8868, 0.743], ["O", 0.065, 0.8975, 0.693], ["O", 0.495, 0.3453, 0.8904], ["O", 0.0458, 0.6889, 0.6463], ["Ba", 0.5982, 0.8511, 0.8474], ["O", 0.8772, 0.8809, 0.7418], ["O", 0.9851, 0.4806, 0.9636], ["Ba", 0.5173, 0.7775, 0.9286], ["Ga", 0.7609, 0.2637, 0.8273], ["Ga", 0.8403, 0.8746, 0.8954], ["O", 0.9867, 0.5072, 0.5967], ["Ga", 0.8465, 0.0145, 0.9496], ["Ba", 0.4299, 0.4562, 0.8017], ["O", 0.0997, 0.373, 0.9152], ["O", 0.9008, 0.3335, 0.6447], ["O", 0.3426, 0.1566, 0.5942], ["O", 0.4165, 0.1599, 0.8394], ["Ba", 0.5695, 0.3558, 0.7419], ["Ga", 0.3291, 0.0021, 0.9493], ["Ba", 0.6637, 0.7026, 0.6302], ["Ga", 0.7094, 0.5749, 0.6901], ["Ba", 0.1947, 0.0678, 0.8728], ["O", 0.4459, 0.5983, 0.9722], ["Ga", 0.8332, 0.4927, 0.9484], ["Ga", 0.6302, 0.1079, 0.7849], ["O", 0.0095, 0.7423, 0.7709], ["Ga", 0.9022, 0.8904, 0.7051], ["O", 0.781, 0.5007, 0.7126], ["O", 0.8672, 0.1845, 0.9611], ["O", 0.1594, 0.8531, 0.9623], ["O", 0.3816, 0.5406, 0.8944], ["O", 0.3357, 0.7008, 0.5965]]}, "structure_after_r2scan": {"lattice_angstrom": [[9.567, 5.524, 0.0], [-9.567, 5.524, 0.0], [0.0, 0.0, 50.24]], "sites_fractional": [["Ga", 0.9996, 0.5014, 0.5588], ["Ga", 0.1635, 0.8319, 0.5592], ["Ga", 0.9988, 0.0009, 0.5561], ["Ga", 0.1739, 0.3312, 0.5606], ["Ga", 0.3304, 0.6654, 0.5611], ["Ga", 0.3345, 0.1649, 0.5581], ["Ga", 0.5034, 0.5039, 0.5593], ["Ga", 0.6662, 0.8398, 0.5587], ["Ga", 0.5036, 0.0013, 0.5491], ["Ga", 0.6662, 0.3347, 0.5612], ["Ga", 0.8353, 0.67, 0.5607], ["Ga", 0.837, 0.1709, 0.5572], ["N", 0.1654, 0.6669, 0.5461], ["N", 0.3325, 0.9971, 0.5455], ["N", 0.1695, 0.1666, 0.5451], ["N", 0.3352, 0.5023, 0.5466], ["N", 0.4967, 0.8301, 0.5449], ["N", 0.5023, 0.3343, 0.5462], ["N", 0.6699, 0.6726, 0.5471], ["N", 0.8316, 0.0034, 0.5443], ["N", 0.6697, 0.1711, 0.545], ["N", 0.8317, 0.5006, 0.5466], ["N", 0.0003, 0.8334, 0.5453], ["N", 0.0074, 0.3375, 0.5468], ["Ga", 0.1667, 0.6665, 0.5074], ["Ga", 0.3301, 0.9994, 0.506], ["Ga", 0.1671, 0.1676, 0.5067], ["Ga", 0.3333, 0.5, 0.5078], ["Ga", 0.4992, 0.8295, 0.506], ["Ga", 0.501, 0.3341, 0.5075], ["Ga", 0.6676, 0.6672, 0.5077], ["Ga", 0.8328, 0.0001, 0.5063], ["Ga", 0.6698, 0.1705, 0.5058], ["Ga", 0.8331, 0.5006, 0.5077], ["Ga", 0.9993, 0.8324, 0.5069], ["Ga", 0.0027, 0.335, 0.5074], ["N", 0.0, 0.5, 0.494], ["N", 0.1667, 0.8333, 0.494], ["N", 0.0, 0.0, 0.494], ["N", 0.1667, 0.3333, 0.494], ["N", 0.3333, 0.6667, 0.494], ["N", 0.3333, 0.1667, 0.494], ["N", 0.5, 0.5, 0.494], ["N", 0.6667, 0.8333, 0.494], ["N", 0.5, 0.0, 0.494], ["N", 0.6667, 0.3333, 0.494], ["N", 0.8333, 0.6667, 0.494], ["N", 0.8333, 0.1667, 0.494], ["Ga", 0.0, 0.5, 0.4551], ["Ga", 0.1667, 0.8333, 0.4551], ["Ga", 0.0, 0.0, 0.4551], ["Ga", 0.1667, 0.3333, 0.4551], ["Ga", 0.3333, 0.6667, 0.4551], ["Ga", 0.3333, 0.1667, 0.4551], ["Ga", 0.5, 0.5, 0.4551], ["Ga", 0.6667, 0.8333, 0.4551], ["Ga", 0.5, 0.0, 0.4551], ["Ga", 0.6667, 0.3333, 0.4551], ["Ga", 0.8333, 0.6667, 0.4551], ["Ga", 0.8333, 0.1667, 0.4551], ["N", 0.1667, 0.6667, 0.4423], ["N", 0.3333, 1.0, 0.4423], ["N", 0.1667, 0.1667, 0.4423], ["N", 0.3333, 0.5, 0.4423], ["N", 0.5, 0.8333, 0.4423], ["N", 0.5, 0.3333, 0.4423], ["N", 0.6667, 0.6667, 0.4423], ["N", 0.8333, 1.0, 0.4423], ["N", 0.6667, 0.1667, 0.4423], ["N", 0.8333, 0.5, 0.4423], ["N", 0.0, 0.8333, 0.4423], ["N", 1.0, 0.3333, 0.4423], ["Ga", 0.1667, 0.6667, 0.4034], ["Ga", 0.3333, 1.0, 0.4034], ["Ga", 0.1667, 0.1667, 0.4034], ["Ga", 0.3333, 0.5, 0.4034], ["Ga", 0.5, 0.8333, 0.4034], ["Ga", 0.5, 0.3333, 0.4034], ["Ga", 0.6667, 0.6667, 0.4034], ["Ga", 0.8333, 1.0, 0.4034], ["Ga", 0.6667, 0.1667, 0.4034], ["Ga", 0.8333, 0.5, 0.4034], ["Ga", 0.0, 0.8333, 0.4034], ["Ga", 1.0, 0.3333, 0.4034], ["N", 0.0, 0.5, 0.3906], ["N", 0.1667, 0.8333, 0.3906], ["N", 0.0, 0.0, 0.3906], ["N", 0.1667, 0.3333, 0.3906], ["N", 0.3333, 0.6667, 0.3906], ["N", 0.3333, 0.1667, 0.3906], ["N", 0.5, 0.5, 0.3906], ["N", 0.6667, 0.8333, 0.3906], ["N", 0.5, 0.0, 0.3906], ["N", 0.6667, 0.3333, 0.3906], ["N", 0.8333, 0.6667, 0.3906], ["N", 0.8333, 0.1667, 0.3906], ["Ga", 0.0, 0.5, 0.3517], ["Ga", 0.1667, 0.8333, 0.3517], ["Ga", 0.0, 0.0, 0.3517], ["Ga", 0.1667, 0.3333, 0.3517], ["Ga", 0.3333, 0.6667, 0.3517], ["Ga", 0.3333, 0.1667, 0.3517], ["Ga", 0.5, 0.5, 0.3517], ["Ga", 0.6667, 0.8333, 0.3517], ["Ga", 0.5, 0.0, 0.3517], ["Ga", 0.6667, 0.3333, 0.3517], ["Ga", 0.8333, 0.6667, 0.3517], ["Ga", 0.8333, 0.1667, 0.3517], ["N", 0.1667, 0.6667, 0.339], ["N", 0.3333, 1.0, 0.339], ["N", 0.1667, 0.1667, 0.339], ["N", 0.3333, 0.5, 0.339], ["N", 0.5, 0.8333, 0.339], ["N", 0.5, 0.3333, 0.339], ["N", 0.6667, 0.6667, 0.339], ["N", 0.8333, 1.0, 0.339], ["N", 0.6667, 0.1667, 0.339], ["N", 0.8333, 0.5, 0.339], ["N", 0.0, 0.8333, 0.339], ["N", 1.0, 0.3333, 0.339], ["H", 0.3333, 1.0, 0.3186], ["H", 0.1667, 0.1667, 0.3186], ["H", 0.3333, 0.5, 0.3186], ["H", 0.5, 0.8333, 0.3186], ["H", 0.6667, 0.6667, 0.3186], ["H", 0.6667, 0.1667, 0.3186], ["H", 0.8333, 0.5, 0.3186], ["H", 0.0, 0.8333, 0.3186], ["H", 1.0, 0.3333, 0.3186], ["Ga", 0.0008, 0.4987, 0.0008], ["Ga", 0.1674, 0.8321, 0.9997], ["Ga", 0.0005, 0.9988, 0.0006], ["Ga", 0.1626, 0.3294, 0.0028], ["Ga", 0.3469, 0.654, 0.9993], ["Ga", 0.3331, 0.1669, 0.9997], ["Ga", 0.4928, 0.5117, 0.0005], ["Ga", 0.6691, 0.8352, 0.0003], ["Ga", 0.4967, 0.9945, 0.9976], ["Ga", 0.6621, 0.3339, 0.9982], ["Ga", 0.8336, 0.664, 0.0003], ["Ga", 0.8337, 0.169, 0.9997], ["N", 0.1752, 0.6659, 0.0102], ["N", 0.3336, 0.9991, 0.0124], ["N", 0.1656, 0.1624, 0.0132], ["N", 0.3246, 0.4903, 0.0167], ["N", 0.4995, 0.8312, 0.0123], ["N", 0.4981, 0.3403, 0.0113], ["N", 0.6697, 0.6682, 0.0125], ["N", 0.8366, 0.0043, 0.0131], ["N", 0.6631, 0.1648, 0.0109], ["N", 0.833, 0.4983, 0.0128], ["N", 0.0002, 0.8309, 0.0127], ["N", 0.9958, 0.3319, 0.0139], ["Ga", 0.1688, 0.6667, 0.0507], ["Ga", 0.3339, 0.0001, 0.0512], ["Ga", 0.1669, 0.166, 0.0518], ["Ga", 0.3325, 0.4993, 0.0536], ["Ga", 0.4995, 0.8335, 0.0512], ["Ga", 0.4997, 0.3348, 0.0508], ["Ga", 0.6672, 0.6669, 0.0516], ["Ga", 0.834, 0.0011, 0.0517], ["Ga", 0.6659, 0.1662, 0.0506], ["Ga", 0.8328, 0.4994, 0.0515], ["Ga", 0.0, 0.8331, 0.0516], ["Ga", 0.9991, 0.3329, 0.0522], ["N", 0.0, 0.5, 0.0644], ["N", 0.1667, 0.8333, 0.0644], ["N", 0.0, 0.0, 0.0644], ["N", 0.1667, 0.3333, 0.0644], ["N", 0.3333, 0.6667, 0.0644], ["N", 0.3333, 0.1667, 0.0644], ["N", 0.5, 0.5, 0.0644], ["N", 0.6667, 0.8333, 0.0644], ["N", 0.5, 0.0, 0.0644], ["N", 0.6667, 0.3333, 0.0644], ["N", 0.8333, 0.6667, 0.0644], ["N", 0.8333, 0.1667, 0.0644], ["Ga", 0.0, 0.5, 0.1034], ["Ga", 0.1667, 0.8333, 0.1034], ["Ga", 0.0, 0.0, 0.1034], ["Ga", 0.1667, 0.3333, 0.1034], ["Ga", 0.3333, 0.6667, 0.1034], ["Ga", 0.3333, 0.1667, 0.1034], ["Ga", 0.5, 0.5, 0.1034], ["Ga", 0.6667, 0.8333, 0.1034], ["Ga", 0.5, 0.0, 0.1034], ["Ga", 0.6667, 0.3333, 0.1034], ["Ga", 0.8333, 0.6667, 0.1034], ["Ga", 0.8333, 0.1667, 0.1034], ["N", 0.1667, 0.6667, 0.1161], ["N", 0.3333, 1.0, 0.1161], ["N", 0.1667, 0.1667, 0.1161], ["N", 0.3333, 0.5, 0.1161], ["N", 0.5, 0.8333, 0.1161], ["N", 0.5, 0.3333, 0.1161], ["N", 0.6667, 0.6667, 0.1161], ["N", 0.8333, 1.0, 0.1161], ["N", 0.6667, 0.1667, 0.1161], ["N", 0.8333, 0.5, 0.1161], ["N", 0.0, 0.8333, 0.1161], ["N", 1.0, 0.3333, 0.1161], ["Ga", 0.1667, 0.6667, 0.1551], ["Ga", 0.3333, 1.0, 0.1551], ["Ga", 0.1667, 0.1667, 0.1551], ["Ga", 0.3333, 0.5, 0.1551], ["Ga", 0.5, 0.8333, 0.1551], ["Ga", 0.5, 0.3333, 0.1551], ["Ga", 0.6667, 0.6667, 0.1551], ["Ga", 0.8333, 1.0, 0.1551], ["Ga", 0.6667, 0.1667, 0.1551], ["Ga", 0.8333, 0.5, 0.1551], ["Ga", 0.0, 0.8333, 0.1551], ["Ga", 1.0, 0.3333, 0.1551], ["N", 0.0, 0.5, 0.1678], ["N", 0.1667, 0.8333, 0.1678], ["N", 0.0, 0.0, 0.1678], ["N", 0.1667, 0.3333, 0.1678], ["N", 0.3333, 0.6667, 0.1678], ["N", 0.3333, 0.1667, 0.1678], ["N", 0.5, 0.5, 0.1678], ["N", 0.6667, 0.8333, 0.1678], ["N", 0.5, 0.0, 0.1678], ["N", 0.6667, 0.3333, 0.1678], ["N", 0.8333, 0.6667, 0.1678], ["N", 0.8333, 0.1667, 0.1678], ["Ga", 0.0, 0.5, 0.2068], ["Ga", 0.1667, 0.8333, 0.2068], ["Ga", 0.0, 0.0, 0.2068], ["Ga", 0.1667, 0.3333, 0.2068], ["Ga", 0.3333, 0.6667, 0.2068], ["Ga", 0.3333, 0.1667, 0.2068], ["Ga", 0.5, 0.5, 0.2068], ["Ga", 0.6667, 0.8333, 0.2068], ["Ga", 0.5, 0.0, 0.2068], ["Ga", 0.6667, 0.3333, 0.2068], ["Ga", 0.8333, 0.6667, 0.2068], ["Ga", 0.8333, 0.1667, 0.2068], ["N", 0.1667, 0.6667, 0.2195], ["N", 0.3333, 1.0, 0.2195], ["N", 0.1667, 0.1667, 0.2195], ["N", 0.3333, 0.5, 0.2195], ["N", 0.5, 0.8333, 0.2195], ["N", 0.5, 0.3333, 0.2195], ["N", 0.6667, 0.6667, 0.2195], ["N", 0.8333, 1.0, 0.2195], ["N", 0.6667, 0.1667, 0.2195], ["N", 0.8333, 0.5, 0.2195], ["N", 0.0, 0.8333, 0.2195], ["N", 1.0, 0.3333, 0.2195], ["H", 0.3333, 1.0, 0.2398], ["H", 0.1667, 0.1667, 0.2398], ["H", 0.3333, 0.5, 0.2398], ["H", 0.5, 0.8333, 0.2398], ["H", 0.6667, 0.6667, 0.2398], ["H", 0.6667, 0.1667, 0.2398], ["H", 0.8333, 0.5, 0.2398], ["H", 0.0, 0.8333, 0.2398], ["H", 1.0, 0.3333, 0.2398], ["O", 0.9339, 0.3134, 0.8237], ["O", 0.3766, 0.6224, 0.7155], ["Ga", 0.025, 0.3502, 0.9487], ["O", 0.9963, 0.6593, 0.8268], ["O", 0.0452, 0.4241, 0.7367], ["Ga", 0.3769, 0.5162, 0.6853], ["Ba", 0.9605, 0.4883, 0.7815], ["O", 0.9022, 0.9415, 0.8628], ["O", 0.5719, 0.2071, 0.6698], ["O", 0.2762, 0.3787, 0.7539], ["Ga", 0.5351, 0.3162, 0.8555], ["O", 0.1587, 0.9772, 0.8131], ["O", 0.8298, 0.4499, 0.9143], ["O", 0.4948, 0.9222, 0.8868], ["Ga", 0.8303, 0.3305, 0.6123], ["Ga", 0.9918, 0.8313, 0.9472], ["Ba", 0.9403, 0.0686, 0.8213], ["Ba", 0.1243, 0.0285, 0.6284], ["O", 0.4677, 0.9765, 0.9611], ["O", 0.158, 0.8335, 0.5961], ["O", 0.2057, 0.3213, 0.5968], ["O", 0.689, 0.8708, 0.9652], ["O", 0.6519, 0.5912, 0.7632], ["O", 0.3331, 0.1597, 0.9633], ["O", 0.3714, 0.2992, 0.6436], ["O", 0.6995, 0.2942, 0.7935], ["Ba", 0.1798, 0.4846, 0.6302], ["O", 0.2996, 0.9629, 0.6592], ["Ga", 0.2005, 0.5346, 0.8979], ["O", 0.1897, 0.561, 0.8148], ["Ga", 0.373, 0.7522, 0.6907], ["O", 0.4296, 0.0393, 0.782], ["Ga", 0.8332, 0.0188, 0.6066], ["O", 0.1807, 0.8218, 0.8683], ["Ba", 0.9605, 0.4739, 0.69], ["O", 0.5102, 0.4949, 0.5956], ["Ga", 0.3413, 0.0129, 0.8147], ["O", 0.5526, 0.4884, 0.8457], ["O", 0.7114, 0.0572, 0.7615], ["Ga", 0.0083, 0.804, 0.8068], ["O", 0.1238, 0.536, 0.8647], ["Ba", 0.8794, 0.6063, 0.8764], ["O", 0.6652, 0.0664, 0.8211], ["Ga", 0.165, 0.697, 0.8418], ["Ba", 0.763, 0.092, 0.6725], ["Ba", 0.3501, 0.364, 0.9363], ["O", 0.497, 0.7139, 0.801], ["Ga", 0.1367, 0.8132, 0.6725], ["O", 0.6982, 0.5127, 0.6575], ["O", 0.9747, 0.0024, 0.5914], ["O", 0.3681, 0.1058, 0.716], ["Ga", 0.235, 0.5106, 0.7418], ["O", 0.1797, 0.2924, 0.8368], ["O", 0.66, 0.8806, 0.5941], ["Ga", 0.8297, 0.7337, 0.7665], ["Ga", 0.1101, 0.4078, 0.8385], ["O", 0.6727, 0.3083, 0.5969], ["O", 0.8446, 0.1832, 0.5942], ["O", 0.1947, 0.3959, 0.6791], ["O", 0.845, 0.9789, 0.6407], ["Ba", 0.2047, 0.1875, 0.6954], ["O", 0.9653, 0.8366, 0.9118], ["O", 0.724, 0.7477, 0.6919], ["O", 0.6689, 0.6947, 0.8908], ["Ga", 0.5185, 0.5243, 0.8803], ["Ba", 0.6305, 0.1915, 0.9116], ["Ga", 0.5368, 0.346, 0.6608], ["Ba", 0.9634, 0.1609, 0.7493], ["Ga", 0.004, 0.6734, 0.6105], ["O", 0.1614, 0.3393, 0.967], ["O", 0.2469, 0.6981, 0.9147], ["O", 0.2807, 0.6803, 0.7615], ["O", 0.8516, 0.6774, 0.5973], ["O", 0.8582, 0.6622, 0.9628], ["O", 0.7043, 0.3223, 0.8577], ["Ga", 0.3343, 0.7094, 0.7967], ["Ga", 0.3116, 0.8602, 0.8947], ["O", 0.322, 0.8329, 0.8214], ["O", 0.6658, 0.353, 0.9622], ["O", 0.4171, 0.6703, 0.6625], ["O", 0.8574, 0.8269, 0.7997], ["O", 0.9837, 0.982, 0.9629], ["Ga", 0.4317, 0.0559, 0.6871], ["Ba", 0.5872, 0.7866, 0.7502], ["O", 0.3207, 0.0139, 0.913], ["O", 0.4909, 0.4388, 0.6926], ["O", 0.501, 0.9361, 0.6949], ["O", 0.9349, 0.0715, 0.7028], ["Ba", 0.4127, 0.919, 0.6157], ["O", 0.7931, 0.9858, 0.9147], ["Ga", 0.3733, 0.3258, 0.6072], ["O", 0.1959, 0.7274, 0.6966], ["Ba", 0.2285, 0.8788, 0.7443], ["O", 0.0487, 0.8951, 0.6891], ["O", 0.4882, 0.3437, 0.8906], ["O", 0.0484, 0.6821, 0.646], ["Ba", 0.5819, 0.841, 0.8481], ["O", 0.8792, 0.8765, 0.742], ["O", 0.983, 0.4787, 0.9639], ["Ba", 0.5111, 0.7747, 0.9287], ["Ga", 0.7485, 0.2582, 0.828], ["Ga", 0.8326, 0.8695, 0.8952], ["O", 0.9859, 0.5029, 0.5966], ["Ga", 0.8413, 0.011, 0.9494], ["Ba", 0.4086, 0.4477, 0.8025], ["O", 0.097, 0.3695, 0.9156], ["O", 0.8922, 0.3272, 0.645], ["O", 0.3414, 0.1551, 0.5944], ["O", 0.4055, 0.1563, 0.8391], ["Ba", 0.5586, 0.3465, 0.7434], ["Ga", 0.3242, 0.002, 0.9492], ["Ba", 0.6644, 0.6959, 0.6306], ["Ga", 0.6972, 0.5714, 0.6927], ["Ba", 0.1821, 0.0633, 0.8718], ["O", 0.4422, 0.595, 0.9718], ["Ga", 0.8314, 0.4904, 0.9484], ["Ga", 0.6201, 0.1002, 0.786], ["O", 0.9978, 0.731, 0.7716], ["Ga", 0.8914, 0.8863, 0.7051], ["O", 0.7705, 0.4979, 0.7149], ["O", 0.8647, 0.1813, 0.9615], ["O", 0.1556, 0.8529, 0.9624], ["O", 0.3739, 0.5414, 0.8937], ["O", 0.3307, 0.6873, 0.5965]]}, "definitions": "The barrier for holes is the channel's valence edge less the insulator's, and that for electrons is the insulator's conduction edge less the channel's. By our own rule, the glass's valence edge passes over one filled level for every 20 anions, which in oxides usually puts it 0.2 to 0.7 eV under the highest, and with nitrogen can put it further. Its conduction edge passes over up to as many empty levels that are spread over fewer than ten atoms.", "run_times": ["r²SCAN and HSE06 on the channel's crystal (4 atoms): 11 s on 16 vCPUs (Intel Xeon).", "melt, quench and vibrations of the glass with PET-MAD, 6 runs (108 atoms): 1,372 to 1,955 s each on 4 vCPUs (AMD EPYC).", "r²SCAN relaxation of the glass in the DFT code, 6 runs (108 atoms): 368 to 705 s each on 16 vCPUs (Intel Xeon).", "levels of the glass in the DFT code, once with HSE06 and twice with dielectric-dependent PBE0, 6 runs (108 atoms): 578 to 1,204 s each on 16 vCPUs (Intel Xeon).", "melt and quench of the insulator on the channel with PET-MAD, 10 runs (292 atoms): 1,110 to 1,797 s each on 16 vCPUs (AMD EPYC, Intel Xeon).", "r²SCAN relaxation of the stack in the DFT code, 10 runs (382 atoms): 435 to 1,446 s each on 16 vCPUs (Intel Xeon)."]}